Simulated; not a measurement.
{"formula": "ZrAu3Zn", "space_group": "C2/m", "property": "optical response and colour of a metal", "method": {"name": "r²SCAN", "program": "dft", "known_error": "In our tests on 21 metals, its reflectance near 633 nm missed the measured one by 4 percentage points in the median, but by 19 to 28 in copper, TiN and AuAl₂, and in an earlier test by 38 in VN."}, "notes": ["The spectrum is that of independent particles, without local fields or spin–orbit coupling. The free electrons' damping isn't calculated, but taken as 0.1 eV. The transitions between bands are smeared by 0.1 eV, and their lifetimes, which would smooth peaks and dips, are left out.", "A reflectance is a flat surface's at normal incidence, and the colour is that of its mirror reflection in daylight. They and ε are means over polarisations. The film is free-standing and has that mean ε, and the sunlight is AM1.5G. The sphere is far smaller than the wavelength, and a value for a range is a mean over photon energy.", "r²SCAN puts the filled d bands of Au too high, so any transitions from them begin too low, in a true metal by some tenths of an eV.", "The lowest plasmon is taken as the first energy at which ε₁ rises through zero with an ε₂ under 2, or under 5 if that zero is sharp. The strongest peak of energy loss can lie far higher. Over 8 eV ε₁ often grazes zero, so the plasmon can be many eV wide, and another zero could have counted. Its energy hasn't been tested against measurement."], "values": {"unscreened_plasma_energy_of_free_electrons_eV": 3.94, "least_unscreened_plasma_energy_over_polarisations_eV": 2.77, "polarisation_of_plasmon_and_onset": "in the direction in which the crystal conducts best", "lowest_plasmon_eV": 11.87, "interband_onset_eV": null, "reflectance_percent": {"450 nm": 52, "550 nm": 54, "633 nm": 54, "650 nm": 54}, "permittivity_at_633_nm": {"ε1": 2.9, "ε2": 23}, "interband_ε2": {"0.5 eV": 31, "0.75 eV": 29, "1 eV": 31, "1.25 eV": 36, "1.5 eV": 27, "2 eV": 23, "3 eV": 15, "5 eV": 11}, "colour_CIELAB": {"L*": 78, "a*": 0, "b*": 2, "C*": 2}, "sunlight_absorbed_by_an_opaque_piece_percent": 44, "daylight_through_a_10_nm_film_percent": 21, "width_of_hyperbolic_range_eV": 0.0, "absorption_of_a_small_sphere_in_water_um2_per_um3": {"400 to 700 nm": 14, "700 to 1350 nm": 4.8}, "mean_interband_ε2_from_800_to_2500_nm": 31}, "structure": {"cell": {"a": 14.506, "b": 4.921, "c": 4.959, "beta": 92.46}, "sites": [["Zr", "4i", 0.1503, 0, 0.2718], ["Au", "4i", 0.051, 0, 0.7573], ["Au", "4i", 0.2496, 0, 0.7864], ["Au", "4i", 0.4483, 0, 0.7488], ["Zn", "4i", 0.3579, 0, 0.2597]], "relaxed_in": "r²SCAN", "starting_structure": "a calculated one from the Alexandria database"}, "ground_state": {"method": "r²SCAN", "program": "dft", "energy_above_hull_meV_per_atom": 13, "magnetic_order": "none"}, "notes_on_the_results": {"notes": ["The free electrons' plasma energy is 3.94 eV (4.7 along b, 4.1 along c and 2.8 perpendicular to the bc plane). The plasmon is given for light polarised in the direction in which the crystal conducts best. That polarisation's ε₁ first rises through zero at 1.11 eV, but with an ε₂ of 24 that is too damped to count as a plasmon. The lowest zero that is sharp, or has little loss, is the plasmon at 11.87 eV.", "Up to 8 eV, the mean ε₂ of the transitions between bands has a local peak of 36 at 1.2 eV. For light polarised in the direction in which the crystal conducts best, the ε₂ of the transitions between bands is already over 1 at 0.3 eV, the lowest energy that is looked at, so no onset is given. A clear window, in which it stays under 1 just above the plasmon, is looked for only where the plasmon lies under 5 eV.", "At 633 nm, depending on the polarisation, the reflectance runs from 51 to 57%, a contrast of 6 points.", "The absorption of a small sphere of it in water has no strong, clear peak between 0.5 and 5 eV, but rises to 47 μm² per μm³ by 5 eV. The sphere's plasmon needs ε₁ near −3.5 and a small ε₂.", "From 2.02 eV to 3.01 eV, ε₁ is negative for one polarisation and positive for another, and that is the widest of several such stretches. But to count as hyperbolic it has to be larger in size than ε₂ in both, and no such range is 0.05 eV wide. Within that stretch it comes nearest at 2.62 eV, where ε is −1.4 + 21i perpendicular to the bc plane and 1.1 + 16i along c.", "The remaining notes are on the crystal's structure and ground state.", "The crystal's relaxation began in space group P-1 with 10 atoms in the primitive cell, and ended within 0.03 Å of the higher symmetry of space group C2/m."]}, "run_times": {"this_property": ["r²SCAN single point with independent-particle optics (10 atoms, 324 k-points, 145 bands, k·p interpolation between the k-points): 2.2 min on 16 vCPUs (Intel Xeon)."]}}